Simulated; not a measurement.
{"formula": "Cs2TlYbF6", "space_group": "Fm-3m", "property": "magnetic ground state among collinear orders", "method": {"name": "r²SCAN", "program": "dft", "known_error": "On compounds of Ce, Yb and the actinides in our tests, it told rightly whether a magnet has a net moment or is an antiferromagnet in 29 of 41, and gave moments to 30 of 43 that have no magnetic order. Its competing phases and elements may have used any of our builds. Put on one zero, their energies agreed within 0.13 meV per atom in nine of ten, but about one magnetic run in fifty ended in another state."}, "notes": ["The moments are spins alone, and a site's is that within a sphere whose radius is about 0.4 of its atom's shortest bond.", "The values with spin–orbit coupling rest on a further run, with no atom moved and the spins started along c. All the others leave it out.", "r²SCAN binds trivalent Yb too weakly, by about 0.6 eV for each Yb atom beyond its usual error, and divalent YbCl₂ by 0.4, in our tests against measurement. It also puts Yb's filled 4f levels too high, which narrows the gap of a compound of divalent Yb or closes it.", "Beside the open 4f shell of trivalent Ce, Eu or Yb, the gap in r²SCAN usually opens at the 4f levels, and was 4 to 8 times too narrow in our tests on five oxides.", "With spin–orbit coupling a gap in r²SCAN is usually too narrow, so it needn't be nearer the real one than the gap without."], "caution": "Some of these results are doubtful; see the notes after them.", "structure": {"cell": {"a": 9.581}, "sites": [["Cs", "8c", 0.25, 0.25, 0.25], ["Tl", "4a", 0, 0, 0], ["Yb", "4b", 0.5, 0.5, 0.5], ["F", "24e", 0.2772, 0, 0]], "relaxed_in": "r²SCAN", "starting_structure": "a guess, made by putting other elements into another crystal's structure, and relaxing or resizing it with learned potentials"}, "values": {"magnetic_order": "ferromagnetic", "kind_of_order_is_decided_in_this_method": false, "net_moment_μB_per_formula_unit": 1.0, "magnetisation_T": 0.053, "site_moments_μB": {"Yb": 0.95}, "with_spin_orbit": {"sizes_of_spin_moments_μB": {"Yb": 0.88}, "net_spin_moment_μB_per_formula_unit": 0.92}, "without_it_on_the_same_k_points": {"sizes_of_spin_moments_μB": {"Yb": 0.95}, "net_spin_moment_μB_per_formula_unit": 1.0}, "list_of_orders_from_another_structure_or_filling": [{"order": "spins opposed in 2/3 of the Yb–Yb pairs at 6.76 Å and 2/3 at 6.79 Å", "energy_meV_per_magnetic_atom": -0.1}, {"order": "spins opposed in 2/3 of the Yb–Yb pairs at 6.76 Å and 1/3 at 6.79 Å", "energy_meV_per_magnetic_atom": -0.1}, {"order": "spins opposed in none of the Yb–Yb pairs at 6.76 Å and all at 6.79 Å", "energy_meV_per_magnetic_atom": -0.1}, {"order": "parallel spins", "energy_meV_per_magnetic_atom": 0}]}, "ground_state": {"method": "r²SCAN", "program": "dft", "energy_above_hull_meV_per_atom": 9}, "notes_on_the_results": {"notes": ["By their coarse meshes of k-points, the list's energies can be several meV off.", "The runs in the list of orders had another structure, spin state or filling of the orbitals than the ground state, so their energies don't measure the coupling of its spins.", "The lowest orders that were compared lie within 1 meV per magnetic atom of each other, so in this method the crystal would order only below about 10 K, if at all, unless other pairs of spins couple more strongly.", "The magnetic order is undecided, since the lowest states are too close to rank with confidence. One of them has opposed spins and no net moment, and the values are for another.", "No state is clearly lower than this one, of those found from 12 collinear starts. The list's distances and energies, per Yb, are from rougher runs with fewer k-points, on one structure close to the final one. With the two compared states relaxed and with the full k-points, the best other state lies 0.1 meV per Yb lower. That is so slight that parallel spins are shown by convention. In the rougher runs, an opposed order at −0.1 meV per Yb has a gap in r²SCAN that is 0.09 eV wider than parallel spins'.", "Parallel spins gain 472 meV per Yb on leaving the crystal's symmetry, under which the electrons share a degenerate level's orbitals equally. That comes from filling some of those orbitals rather than others, together with the distortion, and mostly from the filling if the atoms hardly move.", "Spin–orbit coupling, which the search of orders leaves out, splits an f shell's levels by itself, so the real crystal may gain nothing by distorting.", "A distortion to a lower symmetry strains the crystal by up to 0.4% and shifts atoms by up to 0.04 Å, which is averaged out in the structure that is given."]}}